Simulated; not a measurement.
{"formula": "SiO2", "space_group": "P2_1/c", "property": "a calculation that gave no result", "of": {"calculation": "the vibrations' shifts with pressure"}, "method": {"name": "the vibrations' shifts with pressure, for the crystal as relaxed in r²SCAN", "program": "dft"}, "notes": ["The remaining notes are on the crystal's structure and ground state.", "The gap in r²SCAN is typically 20 to 30% too narrow, by our tests."], "caution": "Some of these results are doubtful; see the notes after them.", "structure": {"cell": {"a": 8.524, "b": 4.939, "c": 9.796, "beta": 124.09}, "sites": [["Si", "4e", 0.1241, 0.107, 0.2876], ["Si", "4e", 0.374, 0.2414, 0.6628], ["O", "4e", 0.057, 0.7041, 0.768], ["O", "4e", 0.1988, 0.1602, 0.1708], ["O", "4e", 0.2959, 0.164, 0.4754], ["O", "4e", 0.4723, 0.5197, 0.2796]], "relaxed_in": "r²SCAN", "starting_structure": "a calculated one from the Materials Project"}, "ground_state": {"method": "r²SCAN", "program": "dft", "energy_above_hull_meV_per_atom": 8, "magnetic_order": "none"}, "notes_on_the_results": {"notes": ["No shifts with pressure are given, since the cell's shape doesn't follow smoothly.", "The remaining notes are on the crystal's structure and ground state.", "The crystal lies 8 meV per atom above another structure of this formula, a measured one (COD 9005017) in space group P3_221."]}, "run_times": {"this_calculation": ["r²SCAN relaxation in a fixed cell, 9 runs (24 atoms, 120 k-points): from 15 s (1 step) to 55 s (18 steps) on 16 vCPUs (AMD EPYC), summing to 5.1 min."]}}